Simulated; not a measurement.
{"title": "Selective deposition: binding and first reactions of Mo(CO)₆ [hexacarbonylmolybdenum] on chlorinated monoclinic HfO₂(-111), with 2.3 terminal Cl and 6.9 bridging Cl per nm²", "notation": "A star marks what is bound to the surface. CO is carbonyl.", "series": [{"series": "Selective deposition: Mo(CO)₆ [hexacarbonylmolybdenum] on each surface", "what_changes": "the surface"}, {"series": "Selective deposition: each precursor on chlorinated monoclinic HfO₂(-111), with 2.3 terminal Cl and 6.9 bridging Cl per nm²", "what_changes": "the precursor"}], "method": {"slab": "The slab was cut from the bulk crystal, with 3 trilayers, of which the lowest is held. Some of the top layer's O were each exchanged for two Cl, at places that were sought with the learned potential PET-MAD and ranked in r²SCAN+rVV10. Its back has the same ending, which is held too. For this record DFT relaxed all but the 42 held atoms of the slab's 120 (Hf₃₆O₆₀Cl₂₄), in a periodic cell of 11.87 by 12.09 Å at 114° (1.31 nm²) that is 32.5 Å high.", "dft": "Plane-wave PAW DFT, with a cutoff of 540 eV (around which the plane waves fade out), the Γ point alone, Gaussian smearing of 0.01 eV and a dipole correction. Each gas is one molecule in a box, at the same cutoff. Structures were converged on r²SCAN+rVV10's own forces, to 0.03 eV/Å unless a doubt says otherwise, by our optimiser, in which a learned potential only chooses the next point. Each energy is then a single point with a search for lower electronic states, magnetic ones included. The values in HSE06-D3(BJ), optB88-vdW, rev-vdW-DF2 and ωB97M-V are such single points on r²SCAN+rVV10's structures, and not those methods' own minima or saddles.", "search_for_poses": "Poses of the whole molecule were proposed by the learned potential PET-MAD-S 1.6.0 and another learned potential, from 240 starts and by brief heating. DFT relaxed 6 of the lowest. The bound state is the lowest that stayed whole, of those and of the reactions' own starts, and a lower one may exist.", "search_for_reactions": "The sorts of reaction were chosen by rule, from the molecule's groups and the face's sites. Each was searched with the potential PET-MAD (PET-MAD-S 1.6, learned from r²SCAN without spin), with D3(BJ) added, from many docked starts at a few sites of each kind and from the lowest poses, by climbing from half-made bonds and by driving them. A second search with a learned potential proposed further paths. DFT followed the likeliest paths of the likeliest sorts, going by their tops and by how firmly their products are held. A product is its own path's, and a lower one may lie at another site. A saddle has a negative curvature in DFT, and was followed down on both sides. No barrier was searched for between the gas, the bound state and a path's own start. A lower path, or another reaction altogether, may exist.", "warnings": "The optimiser's points go through the program's interface for dynamics, which can warn of a trajectory's energy whenever the search jumps to an unrelated structure. A real change of electronic state at a given structure shows against its single point, and is then listed as a doubt.", "states": "All of these are r²SCAN+rVV10's, unless a key names another method. An atom's number is its place in the cell, and a bonded neighbour is any atom within about 1.3 times the sum of the covalent radii, which at a saddle can be a mere contact. Energies count from the surface before the step, with any arriving gas far away. An imaginary wavenumber is from DFT's curvature along a direction that the optimiser's model gave, so its size is a lower limit. A slab's gap and edges are those of the whole thin slab at its k-points, surface states and underside included, so they aren't the material's own. Where a molecule has no bound empty level, its LUMO is a state of its box. The dipole is the whole cell's, and is positive where its positive end is on top. Lists of vibrations hold the other atoms still, and so can give a smaller imaginary one. Positions are those of the molecule and the atoms that hold it, with the vacuum along +z."}, "known_errors": ["This method's transition states missed our check against measurements: r²SCAN+rVV10 put 18 of 19, mostly of small molecules on silicon and metals, lower against the gas than experiments do, and was off by 0.38 eV on average (76% of their mean size, or 3.7 decades in a rate at 250 °C), and rev-vdW-DF2 by 0.30 eV (59%). A second check judged r²SCAN+rVV10's mean errors by pass marks that we fixed beforehand. Its measurements are mostly of small molecules, and its desorptions mostly of weakly bound ones, near 200 K. The 55 free-energy barriers to desorption from metals were 22% off, mostly too high, which passes, but is no better than guessing one value for all (rev-vdW-DF2 was 30% off, mostly too low, and misses). Without Au and Ag r²SCAN+rVV10's error is 32%, which would miss. The 31 on bare oxides and graphite were 18% off, which passes (rev-vdW-DF2 was 29% off, and misses). The 20 prefactors of desorption were 1.5 decades off, mostly too high, which only just passes, but is no better than guessing one value for all. The 16 free-energy barriers to a first reaction on metals were 26% off, mostly too low, which misses (rev-vdW-DF2 was 26% off, mostly too low, and misses). The 14 free-energy barriers to a layer's decomposition on metals were 51% off, mostly too high, which misses, and is no better than guessing one value for all (rev-vdW-DF2 was 50% off, and misses). The worst was four times too high, in a perfect layer that left its fragments no free site, and 3 more layers gave no value. The 10 chances that a precursor reacts at a collision were 4.2 decades off, too high in 8, which misses, and is no better than guessing one value for all (rev-vdW-DF2 was 4.0 decades off, too high in 8, and misses). About half of those references are our estimates from the dose that saturates a face, whereas the calculation is for its best site. The 12 chances that H₂ or CH₄ reacts at a collision with a metal were 1.6 decades off, too high in 12, which passes (rev-vdW-DF2 was 1.0 decades off, too high in 10, and passes). The 43 full layers' densities were 27% off, which misses. On metals the outcome was right for 42 of 43 molecules that react on heating, and 18 of 27 that leave whole, which misses. Another 5 of its slowest cases hadn't ended. No rate was checked for a precursor of Mo, Ru or Hf, on a native oxide, or for any precursor on a layer.", "In r²SCAN+rVV10, 39 bound states moved by 0.02 eV on average (1% of the binding), and by 0.2 eV at most. The tops of 34 fastest reactions moved by 0.11 eV (11% of the barrier): four were lower by 0.1 to 0.5 eV, and three were higher, the worst by 0.8 and 1.2 eV. Once a slower reaction's top fell by 0.5 eV, which made it the fastest. Both searches share their potentials and their rules for sites, so they can miss the same path.", "Outside the rates, energies are electronic ones, extrapolated to no smearing, with no zero-point, thermal or entropy terms and no spin–orbit coupling. They hold for this slab and coverage, and the slab's size wasn't varied for this case.", "The face is one ideal slab, without steps, defects or impurities other than any that its description names, and it carries one such molecule in each cell.", "These are calculated steps on ideal slabs, and no forecast of whether or where a film grows, even where the methods agree. A rule that we built on such steps called 22 of 50 published cases of selective deposition rightly (44%), where always saying “no selectivity” gets 25."], "doubts": ["Its Cl are crowded, as close as about 3 Å, so taking one off also releases strain."], "binding": {"value": {"quantity": "adsorption energy, which is negative where it binds. With its sign turned it's the barrier to desorption, if none lies in the way of adsorption", "eV": {"r²SCAN+rVV10": -0.48, "HSE06-D3(BJ)": -0.61, "optB88-vdW": -0.58, "rev-vdW-DF2": -0.39, "ωB97M-V": -0.54}, "agreement": "The slab's 5 methods with dispersion agree on the sign, and span 0.22 eV, or 46% of r²SCAN+rVV10's value."}, "relaxed_poses_above_the_lowest_in_r²SCAN+rVV10_eV": "0.00, 0.00, 0.03, 0.03, 0.03, 0.05. These are the relaxations' own energies, before any search for a lower magnetic state.", "held_by": "no bond or hydrogen bond, going by distances", "shortest_distances_Å": {"its O to the face's Cl": 3.21}, "states": {"the surface alone": {"bonded_neighbours_Å": {"Cl109": "Hf94 2.50, Hf107 2.68, Hf101 2.73", "Cl116": "Hf107 2.56, Hf95 2.70"}, "bader_charges_e": {"Cl109": -0.67, "Cl116": -0.66}, "gap_eV": {"r²SCAN+rVV10": 3.65, "HSE06-D3(BJ)": 4.64}, "band_edges_from_the_vacuum_eV": {"r²SCAN+rVV10": {"highest_filled": -7.85, "lowest_empty": -4.2}, "HSE06-D3(BJ)": {"highest_filled": -8.45, "lowest_empty": -3.81}}, "dipole_e_Å": -0.02}, "the free molecule": {"bonded_neighbours_Å": {"Mo121": "C130 2.05, C122 2.05, C128 2.05, C126 2.05, C124 2.05, C132 2.05", "O129": "C128 1.14"}, "bader_charges_e": {"Mo121": 1.45, "O129": -1.18}, "homo_lumo_gap_eV": {"r²SCAN+rVV10": 3.91, "HSE06-D3(BJ)": 4.64}}, "the bound molecule": {"bonded_neighbours_Å": {"Cl109": "Hf94 2.49, Hf107 2.68, Hf101 2.72", "Cl116": "Hf107 2.56, Hf95 2.68", "Mo121": "C128 2.05, C124 2.05, C132 2.05, C126 2.06, C122 2.06, C130 2.06", "O129": "C128 1.14"}, "bader_charges_e": {"Cl109": -0.66, "Cl116": -0.66, "Mo121": 1.45, "O129": -1.2, "sum over the atoms from the gas": -0.01}, "gap_eV": {"r²SCAN+rVV10": 2.43, "HSE06-D3(BJ)": 3.14}, "dipole_e_Å": 0.02}}, "vibrations": {"method": "r²SCAN+rVV10, harmonic, with imaginary wavenumbers written as negative", "moving_atoms": "C6MoO6", "zero_point_energy_less_the_reactants_eV": 0.01, "wavenumbers_per_cm": [2162, 2066, 2064, 2049, 2033, 2026, 621, 618, 617, 529, 527, 526, 485, 485, 484, 422, 408, 405, 390, 388, 388, 342, 341, 340, 100, 93, 92, 86, 82, 76, 67, 63, 62, 37, 34, 30, 24, 14, 11]}, "positions_Å": "Hf94 8.39 9.38 14.57; Hf95 2.12 5.70 14.57; Hf101 5.16 10.72 14.99; Hf107 4.91 7.12 15.14; Cl109 6.65 8.83 16.26; Cl116 2.98 6.93 16.80; Mo121 2.71 8.72 20.96; C122 1.49 7.45 19.89; O123 0.82 6.73 19.32; C124 3.33 7.13 22.10; O125 3.67 6.25 22.75; C126 1.18 9.06 22.29; O127 0.34 9.25 23.03; C128 4.27 8.34 19.68; O129 5.16 8.09 19.01; C130 2.07 10.35 19.88; O131 1.68 11.28 19.34; C132 3.93 9.97 22.04; O133 4.61 10.67 22.63"}, "reactions": [{"sort": "loss of its CO to the gas", "equation": "Mo(CO)₆ → Mo(CO)₅* + CO", "reacting_bonds": {"where_the_path's_search_began": "at a Cl atom bonded to one Hf", "bonds_to_form": ["Mo121–Cl118"], "bonds_to_break": ["Mo121–C122"]}, "outcome": "One saddle was found on the path.", "values": [{"quantity": "barrier, from the bound molecule to the highest saddle", "eV": {"r²SCAN+rVV10": 1.48, "HSE06-D3(BJ)": 1.42, "optB88-vdW": 1.42, "rev-vdW-DF2": 1.47, "ωB97M-V": 1.38}, "agreement": "The slab's 5 methods with dispersion span 0.10 eV, or 7% of r²SCAN+rVV10's value."}, {"quantity": "energy of the highest saddle, from the reactants apart", "eV": {"r²SCAN+rVV10": 1.0, "HSE06-D3(BJ)": 0.8, "optB88-vdW": 0.85, "rev-vdW-DF2": 1.08, "ωB97M-V": 0.84}, "agreement": "The slab's 5 methods with dispersion agree on the sign, and span 0.28 eV, or 28% of r²SCAN+rVV10's value."}, {"quantity": "reaction energy with all the products on the surface, from the reactants apart", "eV": {"r²SCAN+rVV10": 0.59, "HSE06-D3(BJ)": 0.3, "optB88-vdW": 0.41, "rev-vdW-DF2": 0.66, "ωB97M-V": 0.36}, "agreement": "The slab's 5 methods with dispersion agree on the sign, and span 0.36 eV, or 61% of r²SCAN+rVV10's value."}, {"quantity": "reaction energy with the by-product in the gas, from the reactants apart", "eV": {"r²SCAN+rVV10": 0.76, "HSE06-D3(BJ)": 0.51, "optB88-vdW": 0.62, "rev-vdW-DF2": 0.82, "ωB97M-V": 0.54}, "agreement": "The slab's 5 methods with dispersion agree on the sign, and span 0.31 eV, or 41% of r²SCAN+rVV10's value."}, {"quantity": "desorption energy of the by-product, which includes the surface's relaxation afterwards, with no barrier searched for", "eV": {"r²SCAN+rVV10": 0.16, "HSE06-D3(BJ)": 0.21, "optB88-vdW": 0.22, "rev-vdW-DF2": 0.16, "ωB97M-V": 0.18}, "agreement": "The slab's 5 methods with dispersion agree on the sign, and span 0.06 eV, or 38% of r²SCAN+rVV10's value."}], "states": [{"state": "the path's start", "is": "a minimum", "energy_eV": -0.43, "lengths_Å": {"Mo121–Cl118": 4.09, "Mo121–C122": 2.06}, "bonded_neighbours_Å": {"Cl118": "Hf100 2.43", "Mo121": "C126 2.05, C132 2.05, C130 2.05, C128 2.06, C122 2.06, C124 2.06", "C122": "O123 1.14, Mo121 2.06"}, "bader_charges_e": {"Cl118": -0.68, "Mo121": 1.45, "C122": 0.94, "sum over the atoms from the gas": -0.02}, "gap_eV": {"r²SCAN+rVV10": 2.36, "HSE06-D3(BJ)": 3.07}, "dipole_e_Å": -0.02}, {"state": "the saddle", "is": "a saddle", "energy_eV": 1.0, "lengths_Å": {"Mo121–Cl118": 3.12, "Mo121–C122": 3.08}, "angles_deg": {"C122–Mo121–Cl118": 63}, "imaginary_wavenumber_per_cm": 97, "bonded_neighbours_Å": {"Cl118": "Hf100 2.47", "Mo121": "C132 1.93, C126 2.03, C124 2.04, C130 2.05, C128 2.05", "C122": "O123 1.13"}, "bader_charges_e": {"Cl118": -0.69, "Mo121": 1.41, "C122": 1.16}, "gap_eV": {"r²SCAN+rVV10": 1.47, "HSE06-D3(BJ)": 2.18}, "dipole_e_Å": -0.49}, {"state": "the path's end", "is": "a minimum", "energy_eV": 0.59, "lengths_Å": {"Mo121–Cl118": 2.65, "Mo121–C122": 4.91}, "bonded_neighbours_Å": {"Cl118": "Hf100 2.50, Mo121 2.65", "Mo121": "C132 1.96, C126 2.03, C124 2.04, C130 2.05, C128 2.05, Cl118 2.65", "C122": "O123 1.12"}, "bader_charges_e": {"Cl118": -0.7, "Mo121": 1.41, "C122": 1.2}, "gap_eV": {"r²SCAN+rVV10": 1.3, "HSE06-D3(BJ)": 2.01}, "dipole_e_Å": -0.61}, {"state": "the surface after the step", "is": "a minimum", "lengths_Å": {"Mo121–Cl118": 2.65}, "bonded_neighbours_Å": {"Cl118": "Hf100 2.50, Mo121 2.65", "Mo121": "C132 1.96, C126 2.03, C124 2.05, C130 2.05, C128 2.06, Cl118 2.65"}, "bader_charges_e": {"Cl118": -0.7, "Mo121": 1.41}, "gap_eV": {"r²SCAN+rVV10": 1.27, "HSE06-D3(BJ)": 1.99}, "band_edges_from_the_vacuum_eV": {"r²SCAN+rVV10": {"highest_filled": -6.32, "lowest_empty": -5.04}, "HSE06-D3(BJ)": {"highest_filled": -6.67, "lowest_empty": -4.68}}, "dipole_e_Å": -0.63}, {"state": "the leaving gas", "is": "a molecule of CO", "bonded_neighbours_Å": {"C122": "O123 1.13"}, "bader_charges_e": {"C122": 1.21}, "homo_lumo_gap_eV": {"r²SCAN+rVV10": 7.82, "HSE06-D3(BJ)": 9.19}}], "vibrations_at_its_top": {"method": "r²SCAN+rVV10, harmonic, with imaginary wavenumbers written as negative", "moving_atoms": "C6MoO6", "zero_point_energy_less_the_reactants_eV": -0.04, "wavenumbers_per_cm": [2160, 2122, 2047, 2011, 2001, 1992, 640, 609, 606, 560, 555, 542, 499, 484, 422, 411, 391, 385, 378, 370, 342, 215, 114, 95, 93, 88, 83, 76, 69, 66, 63, 53, 49, 29, 25, 18, 11, -11, -97]}, "positions_Å": {"the saddle": "Hf100 4.50 3.36 14.96; Cl118 3.71 3.68 17.27; Mo121 3.91 3.07 20.33; C122 1.57 4.84 19.39; O123 0.96 5.71 19.79; C124 5.77 3.73 19.77; O125 6.83 4.06 19.51; C126 4.34 1.29 19.44; O127 4.64 0.26 19.02; C128 3.66 4.79 21.41; O129 3.58 5.70 22.10; C130 2.11 2.31 20.94; O131 1.14 1.85 21.34; C132 4.70 2.35 21.94; O133 5.17 1.91 22.89", "the surface after the step": "Hf100 4.51 3.36 14.93; Cl118 3.69 3.72 17.26; Mo121 3.95 2.87 19.76; C124 5.91 3.42 19.72; O125 7.02 3.72 19.73; C126 4.48 0.96 19.34; O127 4.78 -0.14 19.19; C128 3.40 4.77 20.33; O129 3.11 5.81 20.69; C130 1.99 2.27 19.82; O131 0.91 1.90 19.90; C132 4.13 2.40 21.65; O133 4.24 2.13 22.76"}}], "rates": {"about": "Rates are by transition-state theory, from each named method's energies on r²SCAN+rVV10's structures, with a value for each temperature. The spread is the range of the methods' logarithms. rev-vdW-DF2 and optB88-vdW are close kin, so their agreement shows little. Gases are ideal, with their translation, rigid rotation, symmetry number and spin. Calculated vibrations are r²SCAN+rVV10's harmonic ones, of the whole molecule and of the surface's light atoms that it engages. A small imaginary one counts as real, and any under 50 cm⁻¹ is raised to that. Every site is taken to cover 0.2 nm², to match the calculated one, to ignore its neighbours and to trap each molecule that strikes it while it's empty. Desorption follows from that by detailed balance. “At once” marks a constant over kT/h, about 10¹³ s⁻¹, where this theory fails and no spread is given. A reaction's rate is how fast an unreacted site is converted for good, if that were its only reaction. A product can fall back until its by-product leaves, or until a further step uses it up, which is assumed to take a second. Only the time that a site spends unreacted is counted, so a rate can exceed that step's. The rate includes the wait for a molecule, so it can't exceed the collisions, and methods that all reach that limit may still differ on the barrier. Tunnelling, other conformers and a weakly bound molecule's free gliding are left out, so the spread isn't the whole error. These are single steps on an ideal face, and not rates of growth.", "celsius": [150, 250, 350, 450], "gas_pressure_Pa": 10, "log10_collisions_with_a_site_per_second": [4.2, 4.2, 4.1, 4.1], "the_whole_molecule": {"vibrations": "calculated", "entropy_of_adsorption_J_per_mol_K_at_250_C_and_1_bar": -168, "desorption": {"log10_rate_constant_per_second": {"r²SCAN+rVV10": [12.3, "at once", "at once", "at once"], "rev-vdW-DF2": ["at once", "at once", "at once", "at once"], "optB88-vdW": [11.1, 12.2, 12.9, "at once"], "HSE06-D3(BJ)": [10.7, 11.9, 12.6, 13.2], "ωB97M-V": [11.6, 12.6, "at once", "at once"]}}, "log10_share_of_sites_taken_if_it_did_not_react": {"r²SCAN+rVV10": [-8.1, -9.0, -9.6, -10.0], "rev-vdW-DF2": [-9.2, -9.9, -10.3, -10.6], "optB88-vdW": [-6.9, -8.1, -8.8, -9.3], "HSE06-D3(BJ)": [-6.5, -7.7, -8.5, -9.1], "ωB97M-V": [-7.4, -8.4, -9.1, -9.6], "spread": [2.7, 2.2, 1.8, 1.5]}}, "reactions": [{"equation": "Mo(CO)₆ → Mo(CO)₅* + CO", "vibrations": "calculated", "over_its_transition_state_from_the_bound_molecule": {"log10_prefactor_per_second_at_250_C": 14.0, "arrhenius_activation_energy_eV_at_250_C": {"r²SCAN+rVV10": 1.47, "rev-vdW-DF2": 1.46, "optB88-vdW": 1.41, "HSE06-D3(BJ)": 1.4, "ωB97M-V": 1.37}, "log10_rate_constant_per_second": {"r²SCAN+rVV10": [-3.5, -0.2, 2.1, 3.8], "rev-vdW-DF2": [-3.4, 0.0, 2.2, 3.8], "optB88-vdW": [-2.8, 0.4, 2.6, 4.2], "HSE06-D3(BJ)": [-2.7, 0.5, 2.6, 4.2], "ωB97M-V": [-2.3, 0.8, 2.9, 4.5], "spread": [1.2, 1.0, 0.8, 0.7]}}, "log10_reverse_rate_constant_per_second": {"r²SCAN+rVV10": [6.8, 7.7, 8.4, 8.8], "rev-vdW-DF2": [6.7, 7.6, 8.3, 8.7], "optB88-vdW": [6.5, 7.5, 8.1, 8.6], "HSE06-D3(BJ)": [5.7, 6.8, 7.6, 8.2], "ωB97M-V": [6.0, 7.1, 7.8, 8.3], "spread": [1.1, 0.9, 0.8, 0.6]}, "desorption_of_its_by_product": {"log10_prefactor_per_second_at_250_C": 13.6, "arrhenius_activation_energy_eV_at_250_C": {"r²SCAN+rVV10": 0.07, "rev-vdW-DF2": 0.07, "optB88-vdW": 0.12, "HSE06-D3(BJ)": 0.11, "ωB97M-V": 0.09}, "log10_rate_constant_per_second": {"r²SCAN+rVV10": [12.7, 12.9, 13.0, 13.1], "rev-vdW-DF2": [12.9, 13.0, 13.1, 13.2], "optB88-vdW": [12.1, 12.4, 12.6, 12.7], "HSE06-D3(BJ)": [12.3, 12.5, 12.7, 12.8], "ωB97M-V": [12.6, 12.8, 12.9, 13.0], "spread": [0.8, 0.6, 0.5, 0.5]}}, "log10_chance_that_a_colliding_molecule_reacts_before_it_leaves": {"r²SCAN+rVV10": [-15.8, -13.3, -11.6, -10.3], "rev-vdW-DF2": [-16.8, -14.1, -12.2, -10.9], "optB88-vdW": [-13.9, -11.8, -10.3, -9.2], "HSE06-D3(BJ)": [-13.4, -11.4, -10.0, -8.9], "ωB97M-V": [-13.9, -11.7, -10.3, -9.2], "spread": [3.4, 2.7, 2.2, 2.0]}, "log10_rate_per_site_per_second": {"r²SCAN+rVV10": [-11.6, -9.2, -7.5, -6.2], "rev-vdW-DF2": [-12.6, -9.9, -8.1, -6.8], "optB88-vdW": [-9.7, -7.7, -6.2, -5.2], "HSE06-D3(BJ)": [-9.2, -7.3, -5.9, -4.9], "ωB97M-V": [-9.7, -7.6, -6.2, -5.1], "spread": [3.4, 2.6, 2.2, 1.9]}}]}, "run_times": ["placing of the adsorbate's starts, by geometry alone: 4 s on 4 vCPUs (Intel Xeon).", "relaxations with a learned potential, and not DFT, 2 runs (133 atoms): 3 to 52 s each on one shared H100.", "anneals by molecular dynamics, and relaxations with a learned potential, and not DFT, 2 runs (131 to 133 atoms): 46 to 74 s each on one shared H100.", "search for poses with the learned potential PET-MAD-S 1.6.0 and D3 (133 atoms): 1,884 s on 16 vCPUs (AMD EPYC).", "r²SCAN+rVV10 relaxation, with the learned potential PET-MAD choosing the steps, 10 runs (120 to 133 atoms): 68 to 641 s each on 16 vCPUs (AMD EPYC, Intel Xeon).", "r²SCAN+rVV10 single point, with a search for lower electronic states, 8 runs (120 to 133 atoms): 137 to 347 s each on 16 vCPUs (AMD EPYC, Intel Xeon).", "r²SCAN+rVV10 relaxation of a molecule in the DFT code, with the learned potential PET-MAD choosing the steps, 2 runs (2 to 13 atoms): 22 to 85 s each on 8 vCPUs (AMD EPYC).", "r²SCAN+rVV10 single point of a molecule in the DFT code, with a search for lower electronic states, 2 runs (2 to 13 atoms): 24 to 46 s each on 8 vCPUs (AMD EPYC).", "search for the step's paths with the learned potential PET-MAD and D3(BJ) (133 atoms): 5,509 s on 16 vCPUs (AMD EPYC).", "first guesses at the step's saddles with the learned potential PET-MAD and D3(BJ) (133 atoms): 598 s on 16 vCPUs (AMD EPYC).", "searches for saddles and their ends with a learned potential, and not DFT, 3 runs (133 atoms): 49 to 168 s each on one shared H100.", "turning groups about their bonds, with no energies: 2 s on 4 vCPUs (AMD EPYC).", "checks of the proposed structures with the learned potential PET-MAD and D3(BJ) (133 atoms): 317 s on 8 vCPUs (AMD EPYC).", "r²SCAN+rVV10 search for saddles and their ends in the DFT code, with the learned potential PET-MAD choosing the steps (133 atoms): 2,038 s on 32 vCPUs (AMD EPYC).", "rev-vdW-DF2 single point of a molecule in the DFT code, with a search for lower electronic states, 2 runs (2 to 13 atoms): 25 to 33 s each on 8 vCPUs (AMD EPYC, Intel Xeon).", "optB88-vdW single point of a molecule in the DFT code, with a search for lower electronic states, 2 runs (2 to 13 atoms): 18 to 25 s each on 8 vCPUs (AMD EPYC).", "HSE06-D3(BJ) single point of a molecule in the DFT code, with a search for lower electronic states (13 atoms): 9 s on one H200.", "ωB97M-V single point of a molecule in the DFT code, with a search for lower electronic states (13 atoms): 17 s on one H200.", "HSE06-D3(BJ) single point of a molecule in the DFT code, with a search for lower electronic states (2 atoms): 16 s on 8 vCPUs (AMD EPYC).", "ωB97M-V single point of a molecule in the DFT code, with a search for lower electronic states (2 atoms): 39 s on 8 vCPUs (AMD EPYC).", "rev-vdW-DF2 single point, with a search for lower electronic states, 2 runs (120 to 133 atoms): 136 to 265 s each on 16 vCPUs (AMD EPYC, Intel Xeon).", "optB88-vdW single point, with a search for lower electronic states, 2 runs (120 to 133 atoms): 162 to 257 s each on 16 vCPUs (Intel Xeon).", "HSE06-D3(BJ) single point, with a search for lower electronic states, 2 runs (120 to 133 atoms): 609 to 1,784 s each on 16 vCPUs (AMD EPYC, Intel Xeon).", "ωB97M-V single point, with a search for lower electronic states, 2 runs (120 to 133 atoms): 3,115 to 4,047 s each on 16 vCPUs (AMD EPYC, Intel Xeon).", "rev-vdW-DF2 single points on 4 structures in the DFT code, with a search for lower electronic states (133 atoms): 497 s on 16 vCPUs (Intel Xeon).", "optB88-vdW single points on 4 structures in the DFT code, with a search for lower electronic states (133 atoms): 496 s on 16 vCPUs (Intel Xeon).", "HSE06-D3(BJ) single points on 4 structures in the DFT code, with a search for lower electronic states (133 atoms): 5,614 s on 16 vCPUs (Intel Xeon).", "ωB97M-V single points on 4 structures in the DFT code, with a search for lower electronic states (133 atoms): 17,798 s on 16 vCPUs (Intel Xeon).", "r²SCAN+rVV10 force constants by finite differences in the DFT code, 5 runs (120 to 133 atoms): 381 to 4,566 s each on 16 vCPUs (Intel Xeon).", "r²SCAN+rVV10 force constants by finite differences in the DFT code, 2 runs (2 to 13 atoms): 64 to 432 s each on 8 vCPUs (AMD EPYC, Intel Xeon)."]}